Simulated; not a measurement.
{"formula": "MgZnO2", "space_group": "R-3m", "property": "Seebeck coefficient against doping and temperature", "of": {"carriers": "electrons"}, "method": {"name": "Boltzmann equation at a constant relaxation time, on r²SCAN's bands with spin–orbit coupling", "program": "The DFT code and BoltzTraP2 26.3.1"}, "notes": ["BoltzTraP2 interpolated the bands from 430 k-points that symmetry leaves distinct, and misses further points near the edges by about 2 meV.", "Each mass is that of one parabolic band with as many electrons and the same conductivity or Seebeck coefficient.", "The values without an axis are for grains of all orientations side by side.", "While one sign of carrier conducts, the coefficient depends on how the relaxation time changes with energy, and not on its length. The second set of values has scattering in proportion to the density of states, which in doped crystals missed measurements by more, nearly always falling short, and sometimes had the wrong sign.", "The highest power factor is sought among the dopings of 10¹⁷ to 10²¹ per cm³ that give the coefficient the carriers' own sign, and leave the Fermi level within 0.5 eV of the gap.", "Doping only moves the Fermi level in the static crystal's bands, which is crude at 10²¹ per cm³. Phonon drag and polarons are left out, and whether the crystal can be so doped or so heated isn't calculated.", "The remaining notes are on the crystal's structure and ground state.", "The gap in r²SCAN is typically 20 to 30% too narrow, by our tests."], "caution": "Some of these results are doubtful; see the notes after them.", "values": {"net_doping_per_cm3": [1e+18, 1e+19, 1e+20, 1e+21], "seebeck_coefficient_microvolt_per_K": {"300 K": [-339, -157, -43, null], "600 K": [-429, -237, -83, null], "900 K": [-483, -288, -118, null]}, "seebeck_coefficient_with_scattering_by_density_of_states_microvolt_per_K": {"300 K": [-291, -118, -25, null], "600 K": [-380, -191, -52, null], "900 K": [-432, -239, -78, null]}, "seebeck_coefficient_by_axis_microvolt_per_K": {"a": {"300 K": [-339, -157, -43, null], "600 K": [-429, -237, -83, null], "900 K": [-483, -288, -118, null]}, "c": {"300 K": [-339, -157, -43, null], "600 K": [-429, -237, -83, null], "900 K": [-483, -288, -118, null]}}, "conductivity_over_relaxation_time_1e18_per_ohm_m_s": {"300 K": [0.092, 0.91, 8.4, null], "600 K": [0.089, 0.88, 8.3, null], "900 K": [0.086, 0.86, 8.1, null]}, "conductivity_over_relaxation_time_by_axis_1e18_per_ohm_m_s": {"a": {"300 K": [0.091, 0.9, 8.3, null], "600 K": [0.088, 0.87, 8.2, null], "900 K": [0.085, 0.85, 8.0, null]}, "c": {"300 K": [0.094, 0.93, 8.6, null], "600 K": [0.091, 0.9, 8.4, null], "900 K": [0.088, 0.88, 8.3, null]}}, "fermi_level_above_the_conduction_band_bottom_eV": {"300 K": [-0.04, 0.04, 0.25, null], "600 K": [-0.13, 0.0, 0.24, null], "900 K": [-0.24, -0.05, 0.22, null]}, "conductivity_mass_in_electron_masses": {"300 K": [0.31, 0.31, 0.34, null], "600 K": [0.32, 0.32, 0.34, null], "900 K": [0.33, 0.33, 0.35, null]}, "seebeck_mass_in_electron_masses": {"300 K": [0.3, 0.3, 0.31, null], "600 K": [0.3, 0.3, 0.31, null], "900 K": [0.31, 0.31, 0.32, null]}, "highest_power_factor_over_relaxation_time_1e10_W_per_m_K2_s": {"300 K": 2.3, "600 K": 6.3, "900 K": 11}, "doping_at_that_power_factor_per_cm3": {"300 K": 1e+19, "600 K": 4e+19, "900 K": 8e+19}, "seebeck_coefficient_at_that_power_factor_microvolt_per_K": {"300 K": -131, "600 K": -133, "900 K": -134}, "gap_of_these_bands_eV": 3.38}, "structure": {"cell": {"a": 3.001, "c": 14.626}, "sites": [["Mg", "3a", 0, 0, 0], ["Zn", "3b", 0, 0, 0.5], ["O", "6c", 0, 0, 0.2523]], "relaxed_in": "r²SCAN", "starting_structure": "a calculated one from the Alexandria database"}, "ground_state": {"method": "r²SCAN", "program": "dft", "energy_above_hull_meV_per_atom": 50, "magnetic_order": "none"}, "notes_on_the_results": {"notes": ["The bands have a gap of 3.38 eV, against a gap of 3.38 eV without spin–orbit coupling.", "Within 0.3 eV of their bottom, the conduction bands have minima at Γ (one valley).", "A null Seebeck coefficient at one doping is where the Fermi level would lie over 0.5 eV beyond the gap, which wasn't calculated."], "on_the_method": {"known_error": "In our only tests with gaps over 1 eV in r²SCAN, on three oxides and TiCoSb, whose gaps reach 2.2 eV, it fell short of all 14 measured coefficients, typically by a third."}}, "run_times": {"this_property": ["r²SCAN+SOC single point with band energies, 2 runs (4 atoms, 256 k-points): 8 s (bands at 41 k-points) and 11 s (bands at 132 k-points) on 4 vCPUs (AMD EPYC).", "r²SCAN+SOC single point with band energies (4 atoms, 256 k-points, bands at 297 k-points): 7 s on 16 vCPUs (AMD EPYC).", "BoltzTraP2, band interpolation and Boltzmann transport (4 atoms, 6 bands, 430 irreducible k-points): 16 s on 4 vCPUs (AMD EPYC).", "BoltzTraP2, band interpolation and search for valleys (4 atoms, 6 bands, 430 irreducible k-points): 11 s on 4 vCPUs (AMD EPYC).", "Together these used 4.9 vCPU-minutes."]}}